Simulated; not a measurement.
{"series": "recombinative desorption, as the site's atoms change (reaction: Cl* + H* → HCl(g); crystal: Ge; face: (001)-2×1; cover of the other sites: H; site: two neighbouring top atoms that aren't dimerised)", "what_changes": "the site's atoms", "about": "These values are gathered from the members' own records, and the series may have further members that aren't given here. A pair of members is compared in the methods that have both. The methods disagree on it if two put it in opposite orders, each by more than any stated margin, and it's otherwise too close to tell if one is within that margin. Signs are counted likewise. A percentage is null where the mean size is within the margin. Agreement between methods doesn't show that they're right.", "quantities": [{"quantity": "the barrier from the lowest earlier minimum on the surface to the saddle, in eV"}, {"quantity": "the largest rise on the whole way from the reactants to the products, any desorption included, in eV"}, {"quantity": "the reaction energy, in eV", "methods_and_checks": ["Plane-wave PAW DFT on slabs in the DFT code, with no zero-point terms. A learned potential proposed the structures, r²SCAN+rVV10 converged them, and any other method is a single point on those. This sort of step missed our check against measurements. Against 6 measured barriers to the desorption of H₂ from Si, Ge and diamond, and of HCl and HBr from Ge, with zero-point terms added and the lowest of our mechanisms for each, r²SCAN+rVV10 was off by 0.33 eV on average (15% of their mean size), and too high in 4. On the same structures the error was 0.34 eV (15%) in HSE06-D3(BJ), 0.43 eV (19%) in rev-vdW-DF2, 0.49 eV (21%) in RPBE. Of 8 differences over 0.3 eV between those cases, r²SCAN+rVV10 had the right sign in 8, and was off by 0.63 eV (39%) on average. Most of the references rest on desorption peaks with an assumed prefactor, and are uncertain by about 15%. The largest misses, on diamond, are each for one mechanism. RPBE has no dispersion term, so can put a state that dispersion binds, as it does a large adsorbed molecule, far too high. The methods' agreement is therefore also counted without it. A value “on a cluster” is a hybrid's on the slab, corrected to the named method on a cluster that is cut from it, and so isn't independent of that hybrid's."], "members": [{"member": "with one atom from each of two neighbouring top atoms that aren't dimerised (GeH–Cl and GeH–H)", "r²SCAN+rVV10": 0.57, "HSE06-D3(BJ)": 0.58, "rev-vdW-DF2": 0.5, "RPBE": 0.13, "ωB97M-V on a cluster": 0.6}, {"member": "with one atom from each of two neighbouring top atoms that aren't dimerised (GeH–Cl and SnH–H)", "r²SCAN+rVV10": 0.29, "HSE06-D3(BJ)": 0.31, "rev-vdW-DF2": 0.25, "RPBE": -0.15, "ωB97M-V on a cluster": 0.34}], "agreement": {"margin": 0.03, "all methods but RPBE and ωB97M-V on a cluster": {"on_each_member's_sign": {"agree": 2, "disagree": 0}, "on_each_pair's_order": {"agree": 1, "disagree": 0}}, "all methods": {"on_each_member's_sign": {"agree": 1, "disagree": 1}, "on_each_pair's_order": {"agree": 1, "disagree": 0}}, "HSE06-D3(BJ) against r²SCAN+rVV10": {"on_each_member's_sign": {"agree": 2, "disagree": 0}, "on_each_pair's_order": {"agree": 1, "disagree": 0}, "mean_difference": 0.015, "mean_absolute_difference_as_percent_of_the_mean_size": 3.5, "mean_absolute_difference_in_changes_between_members_as_percent_of_their_mean_size": 3.6}, "rev-vdW-DF2 against r²SCAN+rVV10": {"on_each_member's_sign": {"agree": 2, "disagree": 0}, "on_each_pair's_order": {"agree": 1, "disagree": 0}, "mean_difference": -0.055, "mean_absolute_difference_as_percent_of_the_mean_size": 12.8, "mean_absolute_difference_in_changes_between_members_as_percent_of_their_mean_size": 10.7}, "RPBE against r²SCAN+rVV10": {"on_each_member's_sign": {"agree": 1, "disagree": 1}, "on_each_pair's_order": {"agree": 1, "disagree": 0}, "mean_difference": -0.44, "mean_absolute_difference_as_percent_of_the_mean_size": 102.3, "mean_absolute_difference_in_changes_between_members_as_percent_of_their_mean_size": 0.0}, "ωB97M-V on a cluster against r²SCAN+rVV10": {"on_each_member's_sign": {"agree": 2, "disagree": 0}, "on_each_pair's_order": {"agree": 1, "disagree": 0}, "mean_difference": 0.04, "mean_absolute_difference_as_percent_of_the_mean_size": 9.3, "mean_absolute_difference_in_changes_between_members_as_percent_of_their_mean_size": 7.1}}}]}